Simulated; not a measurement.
{"material": "amorphous Ta₅₂Ba₁₉La₁₇Ge₁₂ oxide", "nominal_atomic_percent": {"Ba": 6.37, "Ge": 4.02, "La": 5.7, "O": 66.5, "Ta": 17.42}, "how_its_cells_were_made": "The learned potential PET-MAD-S 1.6 cooled 6 melts of about 102 atoms (starting temperature 4100 to 4500 K) at 91 to 99 K/ps, with its pressure corrected to DFT's, to 45% of their starting temperature, and then to 300 K in a few ps. VASP, in r²SCAN+rVV10 without spin, then relaxed each glass's atoms and volume at 0 K. Springs kept the hot anions from pairing. So fast a quench leaves more disorder than a real glass has, and the composition may really crystallise or unmix.", "cell": "Number 5 of 6. One cell's values scatter about the glass's.", "atoms_in_the_cell": {"Ba": 6, "Ge": 4, "La": 6, "O": 68, "Ta": 18}, "structure": {"method": "A learned potential's quench, last relaxed in r²SCAN+rVV10 by our DFT code.", "cubic_cell_side_angstrom": 11.555, "positions_angstrom": {"Ba": [[4.75, 4.7, 9.16], [5.81, 2.66, 1.7], [9.22, 0.84, 9.27], [1.72, 2.34, 0.33], [4.02, 6.45, 4.33], [0.94, 5.64, 6.68]], "Ge": [[3.71, 5.16, 1.31], [3.26, 0.67, 3.37], [0.06, 0.18, 3.25], [10.1, 9.4, 1.74]], "La": [[4.59, 11.46, 9.27], [7.76, 6.52, 1.91], [9.21, 10.19, 5.7], [11.31, 5.84, 10.59], [2.01, 10.56, 6.12], [7.63, 8.35, 9.84]], "O": [[4.49, 2.19, 8.02], [3.12, 9.42, 0.45], [10.14, 11.16, 2.16], [2.62, 0.43, 10.45], [0.65, 7.77, 8.22], [7.83, 0.92, 1.4], [8.08, 3.24, 8.7], [2.53, 9.87, 8.94], [9.75, 2.28, 0.0], [10.38, 8.79, 3.39], [9.85, 5.16, 8.77], [2.02, 3.15, 6.78], [8.0, 0.48, 6.96], [0.48, 6.85, 1.65], [4.28, 10.9, 6.94], [5.63, 1.89, 5.36], [6.59, 9.93, 5.35], [1.44, 7.65, 10.65], [10.66, 2.83, 7.4], [2.98, 1.17, 5.06], [10.11, 5.07, 5.83], [11.41, 1.66, 2.34], [8.84, 3.11, 2.73], [1.88, 0.83, 7.81], [5.17, 5.22, 2.25], [2.7, 6.03, 8.46], [0.17, 10.47, 7.68], [5.81, 0.77, 11.21], [1.76, 11.23, 3.14], [2.37, 4.77, 2.43], [11.21, 11.37, 4.88], [0.17, 9.43, 1.06], [6.86, 10.17, 2.17], [9.1, 5.48, 11.52], [4.27, 4.25, 5.93], [9.22, 9.52, 8.08], [2.06, 8.48, 2.91], [8.56, 3.05, 5.57], [7.13, 6.0, 9.42], [8.86, 8.48, 1.04], [0.18, 1.38, 9.61], [9.99, 7.79, 9.97], [8.91, 7.86, 5.83], [0.12, 4.31, 0.84], [4.17, 7.68, 10.06], [5.92, 7.35, 6.36], [1.0, 6.18, 4.21], [6.33, 7.18, 0.17], [0.99, 3.96, 9.3], [10.06, 5.72, 2.9], [7.84, 5.38, 4.13], [6.09, 9.5, 8.33], [11.37, 10.28, 10.17], [3.69, 4.1, 11.52], [4.67, 11.21, 3.27], [6.81, 7.75, 3.85], [3.27, 6.85, 0.9], [3.53, 8.29, 7.22], [4.26, 9.04, 4.82], [8.21, 0.48, 4.24], [5.71, 9.69, 11.15], [8.22, 10.6, 10.81], [3.41, 1.93, 2.24], [4.91, 8.38, 2.26], [6.73, 3.88, 11.18], [11.37, 3.77, 3.81], [7.68, 5.35, 6.82], [0.79, 8.6, 5.46]], "Ta": [[5.2, 9.26, 6.68], [9.55, 4.34, 4.14], [5.69, 9.56, 3.6], [1.27, 11.3, 9.34], [8.05, 4.63, 10.21], [7.46, 1.48, 5.53], [4.76, 8.19, 0.35], [0.46, 5.04, 2.49], [0.55, 7.95, 3.79], [10.87, 9.01, 8.83], [9.52, 1.69, 1.66], [2.66, 7.8, 8.9], [1.7, 8.32, 0.87], [9.09, 4.21, 7.33], [6.9, 11.04, 0.45], [0.79, 2.56, 8.14], [7.49, 6.79, 5.48], [3.91, 2.52, 6.29]]}}, "density": {"method": "The volume that VASP's r²SCAN+rVV10 gave after the learned potential's quench.", "known_error": "It was 4% from the measured density (root mean square) in 45 oxide glasses and dense films.", "g_per_cm3": 6.77}, "thermal_conductivity": {"method": "Calculated by the harmonic theory of Allen and Feldman, in r²SCAN+rVV10 without spin, by our plane-wave PAW DFT code. That relaxed the cell's atoms again at its volume, to 0.003 eV/Å, and found its force constants by perturbation theory, at 500 eV and Γ. They were interpolated to 4×4×4 wavevectors, with the long-ranged forces of the Born charges. A mode's diffusivity sums its couplings to the others by the heat flux, and we gave that sum's delta function a Gaussian's standard deviation of 0.94 meV, which is four spacings of the lower half of the modes. The modes have Bose–Einstein statistics, and the structure is frozen at every temperature. Anharmonicity, the long free paths of sound waves, any electrons' heat and a film's interfaces are left out.", "known_error": "It usually reads low, and it failed its check on films. For about 55 bulk oxide glasses at room temperature, it gave a median 0.8 of the measured value, and 0.65 to 1.1 for eight in ten. About a quarter of those were measured as diffusivities, which we multiplied by our own heat capacities. For 19 oxide and nitride films the median was 0.8 too, but that range was 0.5 to 1.6, and it predicted the changes between one laboratory's films no better than assuming none. In–Zn and In–Ga–Zn oxides read 0.45 to 0.75, and no oxide of Hf or Zr could be checked. Other temperatures are nearly unchecked, and the cold values can be much lower still, as Si₃N₄'s was at 100 K.", "cautions": ["Some of these results are doubtful; see the notes after them."], "at_300_k_w_per_m_k": 0.579, "along_x_y_and_z_at_300_k_w_per_m_k": [0.605, 0.564, 0.569], "by_temperature_w_per_m_k": {"100 K": 0.345, "150 K": 0.436, "200 K": 0.5, "250 K": 0.546, "300 K": 0.579, "400 K": 0.622, "500 K": 0.647, "600 K": 0.662}, "notes_on_the_results": {"cautions": ["In this cell, some interpolated modes away from Γ are imaginary, and are left out."]}}, "dielectric_response": {"method": "Perturbation theory in r²SCAN+rVV10 by our DFT code, on a shifted 2×2×2 mesh, with the ions' part from the harmonic modes at Γ. One soft mode can dominate that part in a cell.", "known_error": "These weren't themselves checked against measurements. In 356 oxide cells both constants were a median 2% above those of a method in VASP, whose static constant erred by about 25% against measured oxides. That one was 1.6 to 1.8 times too high for five of nine films with much La or Zr, and only 0.4 to 0.6 of the four highest measured constants, those of Nb₂O₅, SrTa₂O₆, LaLuO₃ and a bismuth borate.", "electronic_dielectric_constant": 3.83, "static_dielectric_constant": 21.2, "mean_born_charges_e": {"Ba": 2.85, "Ge": 3.43, "La": 4.3, "O": -2.28, "Ta": 5.47}}, "run_times": ["r²SCAN+rVV10 relaxation, perturbation theory with a field and Allen–Feldman sums in our DFT code (102 atoms): 751 s on 16 vCPUs (AMD EPYC)."]}